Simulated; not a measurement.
{"formula": "ZnSiP2", "space_group": "I-42d", "property": "relaxed structure and ground state", "method": {"name": "RPBE", "program": "dft", "in_general": "The crystal is relaxed with density functional theory in a plane-wave PAW code, using RPBE, a GGA functional, with spin. DFT starts from a learned potential's guess (PET-MAD or PET-OMat) where that lies near the starting structure, and from the starting structure too where the guess goes far. A few collinear magnetic orders are tried wherever a moment survives, and the relaxation keeps the starting symmetry unless such an order lowers it. All this is at 0 K, for perfectly ordered crystals, without zero-point energy, spin–orbit coupling, a Hubbard U or long-range dispersion forces."}, "structure": {"cell": {"a": 5.468, "c": 10.611}, "sites": [["Zn", "4a", 0, 0, 0], ["Si", "4b", 0, 0, 0.5], ["P", "8d", 0.2691, 0.25, 0.125]], "relaxed_in": "RPBE", "starting_structure": "a calculated one from the Open Quantum Materials Database", "before_relaxation": {"space_group": "I-42d", "cell": {"a": 5.412, "c": 10.493}, "sites": [["Zn", "4a", 0, 0, 0], ["Si", "4b", 0, 0, 0.5], ["P", "8d", 0.2675, 0.25, 0.125]]}}, "values": {"volume_Å3_per_atom": 19.83, "density_g_per_cm3": 3.25, "formation_energy_eV_per_atom": -0.322, "band_gap_eV": 1.49, "least_direct_gap_eV": 1.49, "magnetic_order": "none"}, "notes_on_the_results": {"notes": ["Relaxed ZnSiP₂: space group I-42d, 8 atoms in the primitive cell, 19.83 Å³ per atom, 3.25 g/cm³", "Neighbours: Zn has 4 P at 2.41 Å [ZnP₄ tetrahedron]. Si has 4 P at 2.29 Å [SiP₄ tetrahedron]. P has 2 Si at 2.29 Å and 2 Zn at 2.41 Å. The shortest Zn–Zn distance is 3.81 Å, Zn–Si 3.81 Å and Si–Si 3.81 Å.", "Formation energy: −0.322 eV per atom, from hcp Zn (space group P6_3/mmc), Si (space group Fd-3m) and black P (space group Cmce; measured enthalpies start from red P or else from white P, which lies higher).", "Magnetism: no moments survive from a start with parallel spins.", "Band gap (RPBE): 1.49 eV, direct, at Γ."]}, "run_times": {"this_calculation": ["RPBE single point, 2 runs (8 atoms): 3 s (75 k-points, spin-polarised) and 4 s (245 k-points) on 4 vCPUs (AMD EPYC).", "RPBE relaxation (8 atoms, 75 k-points, 5 steps): 9 s on 4 vCPUs (AMD EPYC).", "RPBE single point with band energies, 2 runs (8 atoms, 75 k-points): 3 s (bands at 11 k-points) and 5 s (bands at 61 k-points) on 4 vCPUs (AMD EPYC).", "Together these used 96 vCPU-seconds."]}}